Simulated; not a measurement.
{"formula": "Sr2ZnBiSb", "space_group": "Cmc2_1", "property": "infrared spectrum", "method": {"name": "r²SCAN+rVV10, from the harmonic vibrations at Γ and the Born charges, with the response to a field in r²SCAN", "program": "our DFT code", "known_error": "In our tests of r²SCAN on 200 measured infrared and Raman lines of 41 crystals, half of the frequencies were within 1.6% and nine in ten within 7%, soft ones worst, but no intensity was compared with a measurement."}, "notes": ["By symmetry, the optical modes are 5A2, seen in Raman spectra alone; and 9A1 + 4B1 + 9B2, seen in both Raman and infrared spectra.", "Only a few kinds of bond are examined in naming a mode's motion, so it may also stretch others.", "The lines are at their harmonic, transverse frequencies. Stability away from Γ wasn't calculated. Intensities are areas, averaged over directions and for a mole of the formula as it's written. A relative one has the largest as 100, and is null where symmetry forbids the line. Brackets give the direction of the field that is absorbed. Only the main shares of the kinetic energy are given.", "The remaining notes are on the crystal's structure and ground state.", "The ground state's two gaps alone don't show whether spin–orbit coupling has inverted the bands.", "Without spin–orbit coupling, the gap in r²SCAN+rVV10 of a compound of Pb, Bi or Po can be far wider than the real one, as it is in PbTe and Bi₂Te₃.", "With spin–orbit coupling a gap in r²SCAN+rVV10 is usually too narrow, unless the bands are inverted, so it needn't be nearer the real one than the gap without."], "caution": "Some of these results are doubtful; see the notes after them.", "structure": {"cell": {"a": 4.679, "b": 17.46, "c": 7.987}, "sites": [["Sr", "4a", 0, 0.0253, 0], ["Sr", "4a", 0, 0.2111, 0.3285], ["Zn", "4a", 0, 0.4117, 0.1529], ["Bi", "4a", 0, 0.4302, 0.7851], ["Sb", "4a", 0, 0.1632, 0.7295]], "relaxed_in": "r²SCAN+rVV10", "starting_structure": "a calculated one from the Open Quantum Materials Database"}, "values": {"infrared_active_lines": 22, "strongest_line_cm-1": 133, "its_intensity_km_per_mol": 214, "total_intensity_km_per_mol": 909, "highest_polar_longitudinal_frequency_cm-1": 174, "lines": [{"frequency_cm-1": 50, "symmetry": "A1 (∥ c)", "relative_intensity": 2, "raman_active": true, "kinetic_energy": "Bi 55%, Sr 27%"}, {"frequency_cm-1": 56, "symmetry": "A1 (∥ c)", "relative_intensity": 0, "raman_active": true, "kinetic_energy": "Sb 26%, Zn 26%, Sr 26%"}, {"frequency_cm-1": 56, "symmetry": "A2", "relative_intensity": null, "raman_active": true, "kinetic_energy": "Sb 41%, Sr 30%"}, {"frequency_cm-1": 62, "symmetry": "B2 (∥ b)", "relative_intensity": 2, "raman_active": true, "kinetic_energy": "Sb 40%, Sr 34%, Bi 20%"}, {"frequency_cm-1": 72, "symmetry": "B2 (∥ b)", "relative_intensity": 0, "raman_active": true, "kinetic_energy": "Zn 40%, Bi 34%, Sr 18%"}, {"frequency_cm-1": 74, "symmetry": "B1 (∥ a)", "relative_intensity": 0, "raman_active": true, "kinetic_energy": "Bi 36%, Sb 33%, Sr 25%"}, {"frequency_cm-1": 75, "symmetry": "A1 (∥ c)", "relative_intensity": 3, "raman_active": true, "kinetic_energy": "Sr 46%, Zn 42%"}, {"frequency_cm-1": 80, "symmetry": "A2", "relative_intensity": null, "raman_active": true, "kinetic_energy": "Bi 63%"}, {"frequency_cm-1": 86, "symmetry": "A1 (∥ c)", "relative_intensity": 13, "raman_active": true, "kinetic_energy": "Sr 57%, Zn 26%"}, {"frequency_cm-1": 94, "symmetry": "B2 (∥ b)", "relative_intensity": 3, "raman_active": true, "kinetic_energy": "Zn 39%, Bi 33%"}, {"frequency_cm-1": 96, "symmetry": "B2 (∥ b)", "relative_intensity": 6, "raman_active": true, "kinetic_energy": "Bi 57%, Sb 21%"}, {"frequency_cm-1": 97, "symmetry": "B1 (∥ a)", "relative_intensity": 0, "raman_active": true, "kinetic_energy": "Sr 66%, Zn 25%"}, {"frequency_cm-1": 97, "symmetry": "A1 (∥ c)", "relative_intensity": 14, "raman_active": true, "kinetic_energy": "Bi 51%, Sb 26%"}, {"frequency_cm-1": 101, "symmetry": "B2 (∥ b)", "relative_intensity": 21, "raman_active": true, "kinetic_energy": "Sr 56%, Sb 23%"}, {"frequency_cm-1": 105, "symmetry": "A2", "relative_intensity": null, "raman_active": true, "kinetic_energy": "Sr 67%, Bi 21%"}, {"frequency_cm-1": 116, "symmetry": "A2", "relative_intensity": null, "raman_active": true, "kinetic_energy": "Sr 85%"}, {"frequency_cm-1": 121, "symmetry": "A1 (∥ c)", "relative_intensity": 0, "raman_active": true, "kinetic_energy": "Sr 65%, Sb 17%"}, {"frequency_cm-1": 125, "symmetry": "A1 (∥ c)", "relative_intensity": 69, "raman_active": true, "kinetic_energy": "Sr 64%, Bi 19%"}, {"frequency_cm-1": 129, "symmetry": "B2 (∥ b)", "relative_intensity": 75, "raman_active": true, "kinetic_energy": "Sr 80%, Sb 18%"}, {"frequency_cm-1": 130, "symmetry": "A1 (∥ c)", "relative_intensity": 25, "raman_active": true, "kinetic_energy": "Sr 52%, Sb 39%"}, {"frequency_cm-1": 133, "symmetry": "B1 (∥ a)", "relative_intensity": 100, "raman_active": true, "kinetic_energy": "Sr 66%, Bi 24%"}, {"frequency_cm-1": 140, "symmetry": "B2 (∥ b)", "relative_intensity": 8, "raman_active": true, "kinetic_energy": "Sr 57%, Sb 32%"}, {"frequency_cm-1": 146, "symmetry": "B2 (∥ b)", "relative_intensity": 23, "raman_active": true, "kinetic_energy": "Zn 69%, Sb 18%"}, {"frequency_cm-1": 156, "symmetry": "A2", "relative_intensity": null, "raman_active": true, "kinetic_energy": "Zn 59%, Sb 32%", "motion": "stretches Zn–Sb"}, {"frequency_cm-1": 156, "symmetry": "A1 (∥ c)", "relative_intensity": 0, "raman_active": true, "kinetic_energy": "Zn 51%, Sb 28%, Sr 21%"}, {"frequency_cm-1": 157, "symmetry": "B1 (∥ a)", "relative_intensity": 53, "raman_active": true, "kinetic_energy": "Zn 57%, Sb 30%", "motion": "stretches Zn–Sb"}, {"frequency_cm-1": 158, "symmetry": "B2 (∥ b)", "relative_intensity": 5, "raman_active": true, "kinetic_energy": "Sr 85%"}]}, "ground_state": {"method": "r²SCAN+rVV10", "program": "our DFT code", "energy_above_hull_meV_per_atom": 24, "magnetic_order": "none"}, "repeats": [{"of": "the infrared spectrum", "report": ["Where the record gives no value, any figure that this repeat has for it isn't a value either.", "The force constants were calculated again, by displacements in VASP with r²SCAN+rVV10, on the first calculation's structure, with no atom relaxed again. The highest mode lies at 158 cm⁻¹. The line at 133 cm⁻¹ moves to 133. The strengths weren't repeated, so the choice of the strongest line is the first calculation's. In r²SCAN+rVV10 the least direct gap is only 0.57 eV, and under 1 eV VASP's response needs more k-points than we give it time for.", "A value that rests on strengths which weren't repeated (here the strength of the strongest infrared line; the strength per volume of all the infrared lines; the share of the strongest infrared line in the strength of all) isn't checked by this."], "run_times": {"this_calculation": ["Our DFT code, r²SCAN+rVV10 finite-difference Γ-point phonons with their ground state (10 atoms, 480 k-points): 22 min on 16 vCPUs (Intel Xeon)."]}}], "notes_on_the_results": {"notes": ["The Born charges, as means over directions and each element's atoms, are 2.19 for Sr, 1.85 for Zn, −2.95 for Bi and −3.28 for Sb. A line's dipole needn't follow from the mean Born charges, since their principal values run from 1.05 to 3.71 for Sr and from 1.40 to 2.19 for Zn.", "Spin–orbit coupling more than halves the gap in r²SCAN+rVV10, so these values, which leave it out, may be far off."]}, "run_times": {"this_property": ["Our DFT code, r²SCAN+rVV10 finite-difference Γ-point phonons with their ground state (10 atoms, 144 k-points): 3.7 min on 16 vCPUs (Intel Xeon).", "Our DFT code, r²SCAN DFPT permittivity and Born charges with their ground state (10 atoms, 144 k-points, further k-points of its own for the field's response): 2.5 min on 16 vCPUs (Intel Xeon).", "Together these used 98 vCPU-minutes."]}}